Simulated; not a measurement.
{"material": "amorphous Al₂SiO₅", "defect": "Cl in place of O", "method": "These results are calculated by density functional theory, in the hybrid HSE06 unless a key names another functional. The film is modelled by 6 periodic cells, with no surface, which were chosen from 8 for a low energy, a wide gap and few dangling bonds. First the learned potential PET-MAD-S 1.6 quenched them from the melt at about 70 K/ps, with springs to keep hot anions from pairing. r²SCAN then aged each by keeping whichever of over 100 local disturbances lowered it, and r²SCAN+rVV10 relaxed it to zero stress. Plain r²SCAN then relaxed its atoms once more. Each site is a random O atom of a cell. The film only relaxes about the defect, and isn't melted or annealed with it, so an impurity that was there during growth may be bonded otherwise. Our plane-wave PAW DFT code relaxed each charge at fixed volume and spin, first in r²SCAN (500 eV) from distorted starts and from the neighbouring charges' structures, and then in HSE06 (450 eV) from the best of those, at the k-point (¼, ¼, ¼), with Γ too for the band edges. Spin–orbit coupling and zero-point motion are left out. Charged cells have Kumagai and Oba's correction, and vertical levels that of Gake et al., both in our own code, with the film's dielectric constants from perturbation theory in r²SCAN, at Γ in one to three of its cells.", "known_error": "In our tests, mostly on vacancies, H and main-group guests in oxides and nitrides, a site's thermodynamic level in HSE06 moved by 0.05 eV in VASP at the same structures (root mean square), by 0.2 in a cell four times as large, and by 0.2 with 60% more starts, which moved a mean of six sites by 0.1. Most hardly moved, and a few by 1 eV or more. Those starts moved HSE06's vertical levels by 0.4 eV, and formation energies in both HSE06 and r²SCAN by 0.2, apart from two sites in Si₃N₄. Where we compared them, HSE06's gaps of such cells lay from about 1.5 eV under measured ones (SiO₂ and AlN) to about 1 over (Nb₂O₅), so whether a level near an edge is in a real film's gap isn't settled.", "check_against_measurements": "In HSE06, eleven vertical levels in amorphous oxides were 0.9 eV from measured absorption, photoemission and detrapping energies (root mean square), which misses our bar of 0.6, though an absorption also has the attraction that these leave out. The error in a change was 1.2 eV, against 2.1 for predicting none. HSE06's thermodynamic levels in two silicate glasses failed against redox potentials in melts: under 80% of pairs were in order, and changes were worse than predicting none. A melt compensates each charge and these cells don't, and the errors follow the defect's charge, by about 1 eV for each unit.", "warnings": ["Some of these results are doubtful; see the notes after them."], "definitions": "A level is the Fermi level at which two relaxed charges are equal in energy, whatever barrier lies between them. A vertical level keeps the atoms of its first charge, and has no attraction between electron and hole. Each method's edges are its own highest filled and lowest empty levels of the same cell with nothing added. They can be tail states, and they and the film's own traps can lie on the miscoordinated atoms that a fast quench leaves. U is the level at which a charge gains an electron less that at which it loses one. It is given only at sites where every carrier is on or beside the defect, so its mean needn't be the difference of the mean levels. A carrier counts as spread if under about half of it lies in a sphere of 15 atoms' volume. So small a cell can't hold a shallow, hydrogen-like state. A state with no unpaired electron is spin-restricted. Each method has its own state of each charge, which is the lowest that it found, except that one with a spread carrier has to be 0.7 eV lower to count, and one with a carrier trapped elsewhere 0.5 eV. Charges that weren't tried can be lower, as the film itself can trap further carriers. A bond is any contact within 0.45 Å of the covalent radii's sum that no third atom bridges at over 80°. Formation energies have the Fermi level at the method's own valence edge, and exchange atoms with Cl₂ molecules and O₂ molecules. They leave out what the glass itself gained, where undoing the defect shows a gain.", "charges_tried": ["+1", "0", "−1"], "sites": 6, "levels": [{"charges": "+1/0", "above_valence_edge_in_hse06_ev": {"mean": 4.78, "standard_deviation": 0.5, "sites": 6}, "below_conduction_edge_in_hse06_ev": {"mean": 0.96, "standard_deviation": 0.43, "sites": 6}, "above_valence_edge_by_site_in_hse06_ev": [5.03, 4.59, 5.47, 4.38, 5.08, 4.11], "above_valence_edge_where_all_carriers_are_on_or_beside_the_defect_in_hse06_ev": {"mean": 5.03, "sites": 1}, "above_valence_edge_in_r2scan_ev": {"mean": 3.83, "standard_deviation": 0.49, "sites": 6}, "notes_on_hse06": ["At 5 of the 6 sites a carrier lies mainly on the film's atoms beyond the defect's first neighbours at charge 0, in a trap that the film has anyway or that the defect made."]}, {"charges": "0/−1", "above_valence_edge_in_hse06_ev": {"mean": 4.07, "standard_deviation": 1.16, "sites": 6}, "below_conduction_edge_in_hse06_ev": {"mean": 1.67, "standard_deviation": 1.19, "sites": 6}, "above_valence_edge_by_site_in_hse06_ev": [3.46, 5.79, 3.7, 2.55, 5.05, 3.87], "above_valence_edge_in_r2scan_ev": {"mean": 3.26, "standard_deviation": 1.18, "sites": 6}, "notes_on_hse06": ["At 4 of the 6 sites a carrier lies mainly on the film's atoms beyond the defect's first neighbours at charge 0 and −1, in a trap that the film has anyway or that the defect made.", "At 1 of the 6 sites a carrier lies mainly on the film's atoms beyond the defect's first neighbours at charge −1, in a trap that the film has anyway or that the defect made.", "At 1 of the 6 sites it lies above the conduction edge, so charge −1 is at best metastable.", "At 1 of the 6 sites a carrier lies mainly on the film's atoms beyond the defect's first neighbours at charge 0, in a trap that the film has anyway or that the defect made."]}, {"charges": "+1/−1", "above_valence_edge_in_hse06_ev": {"mean": 4.42, "standard_deviation": 0.66, "sites": 6}, "below_conduction_edge_in_hse06_ev": {"mean": 1.31, "standard_deviation": 0.65, "sites": 6}, "above_valence_edge_by_site_in_hse06_ev": [4.24, 5.19, 4.58, 3.47, 5.07, 3.99], "above_valence_edge_where_all_carriers_are_on_or_beside_the_defect_in_hse06_ev": {"mean": 3.47, "sites": 1}, "above_valence_edge_in_r2scan_ev": {"mean": 3.54, "standard_deviation": 0.66, "sites": 6}, "notes_on_hse06": ["At 5 of the 6 sites a carrier lies mainly on the film's atoms beyond the defect's first neighbours at charge −1, in a trap that the film has anyway or that the defect made."]}], "vertical_levels": [{"from_charge": "0", "to_charge": "+1", "above_valence_edge_in_hse06_ev": {"mean": 2.08, "sites": 1}, "below_conduction_edge_in_hse06_ev": {"mean": 3.69, "sites": 1}, "above_valence_edge_by_site_in_hse06_ev": [2.08, null, null, null, null, null], "notes_on_hse06": ["At 5 of the 6 sites there is no value, as a carrier lay away from the defect, the orbital nearest the gap wasn't the defect's, the changed state wasn't found on it, or a calculation failed. The mean leaves such sites out."]}, {"from_charge": "−1", "to_charge": "0", "above_valence_edge_in_hse06_ev": {"mean": 0.42, "sites": 1}, "below_conduction_edge_in_hse06_ev": {"mean": 5.34, "sites": 1}, "above_valence_edge_by_site_in_hse06_ev": [null, null, null, 0.42, null, null], "notes_on_hse06": ["At 5 of the 6 sites there is no value, as a carrier lay away from the defect, the orbital nearest the gap wasn't the defect's, the changed state wasn't found on it, or a calculation failed. The mean leaves such sites out."]}], "states_in_hse06": [{"charge": "+1", "sites_where_it_is_the_lowest_of_the_charges_tried_somewhere_in_the_gap": 6, "sites_by_unpaired_electrons": {"0": 6}, "bonds_of_the_added_Cl": {"Al": {"mean_number": 2.0, "mean_length_angstrom": 2.35}, "Si": {"mean_number": 0.5, "mean_length_angstrom": 2.12}}, "formation_energy_in_hse06_ev": {"mean": 0.71, "standard_deviation": 0.56, "sites": 6}, "formation_energy_in_r2scan_ev": {"mean": 1.55, "standard_deviation": 0.55, "sites": 6}}, {"charge": "0", "sites_by_where_its_carriers_lie": {"some trapped elsewhere in the film": 5, "on or beside the defect": 1}, "sites_where_it_is_the_lowest_of_the_charges_tried_somewhere_in_the_gap": 1, "sites_by_unpaired_electrons": {"1": 6}, "sites_by_element_with_most_spin": {"Al": 5, "Si": 1}, "the_guests_spin_and_bonds_are_of": "the 1 of these sites with no carrier elsewhere", "spin_on_the_added_Cl_where_the_state_has_unpaired_electrons": {"mean": 0.17, "sites": 1}, "bonds_of_the_added_Cl": {"Si": {"mean_number": 1.0, "mean_length_angstrom": 2.23}, "Al": {"mean_number": 1.0, "mean_length_angstrom": 2.43}}, "formation_energy_in_hse06_ev": {"mean": 5.49, "standard_deviation": 0.43, "sites": 6}, "formation_energy_in_r2scan_ev": {"mean": 5.38, "standard_deviation": 0.39, "sites": 6}}, {"charge": "−1", "sites_by_where_its_carriers_lie": {"some trapped elsewhere in the film": 5, "on or beside the defect": 1}, "sites_where_it_is_the_lowest_of_the_charges_tried_somewhere_in_the_gap": 5, "sites_by_unpaired_electrons": {"0": 6}, "the_guests_spin_and_bonds_are_of": "the 1 of these sites with no carrier elsewhere", "bonds_of_the_added_Cl": {"Al": {"mean_number": 1.0, "mean_length_angstrom": 2.27}}, "formation_energy_in_hse06_ev": {"mean": 9.56, "standard_deviation": 1.1, "sites": 6}, "formation_energy_in_r2scan_ev": {"mean": 8.63, "standard_deviation": 1.1, "sites": 6}}], "film": {"cells": 6, "atoms_in_a_cell": {"Al": 28, "O": 70, "Si": 14}, "atoms_of_all_its_cells_by_number_of_bonds_in_r2scan": {"Al": {"4": 94, "5": 68, "6": 6}, "O": {"2": 172, "3": 244, "4": 4}, "Si": {"4": 80, "5": 4}}, "density_in_r2scan_rvv10_g_per_cm3": 2.79, "static_dielectric_constant_in_r2scan": 6.5, "electronic_dielectric_constant_in_r2scan": 2.54, "gap_in_hse06_ev": 5.74, "gap_in_r2scan_ev": 4.6, "cells_found_to_trap_one_hole_stably_with_nothing_added_in_hse06": "6 of 6", "level_of_that_hole_above_valence_edge_in_hse06_ev": {"mean": 0.53, "standard_deviation": 0.25, "sites": 6}, "cells_found_to_trap_one_electron_stably_with_nothing_added_in_hse06": "3 of 6"}, "notes_on_the_results": {"warnings": ["HSE06 often shares a hole between two O in silica, as at five of our six sites of Al there, where spin resonance finds it on one."]}, "run_times": ["a batch of r²SCAN relaxations in our DFT code, 78 runs (112 atoms): 14 to 838 s each on 16 vCPUs (AMD EPYC, Intel Xeon).", "a batch of r²SCAN single points in our DFT code, 6 runs (112 atoms): 9 to 12 s each on 16 vCPUs (AMD EPYC).", "a batch of HSE06 relaxations in our DFT code, 32 runs (2 to 112 atoms): 10 to 1,246 s each on 16 vCPUs (AMD EPYC).", "a batch of HSE06 single points in our DFT code, 8 runs (112 atoms): 20 to 171 s each on 16 vCPUs (AMD EPYC)."]}